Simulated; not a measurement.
{"formula": "Fe2O(SO4)2", "space_group": "C2/m", "property": "relaxed structure and formation energy", "method": {"name": "r²SCAN+U (U = 2.5 eV on Fe)", "program": "dft", "known_error": "On oxides and halides with a U in our tests, it missed measured formation enthalpies by 0.03 eV per atom and volumes by 1% on average. Its competing phases and elements may have used any of our builds. Put on one zero, their energies agreed within 0.13 meV per atom in nine of ten, but about one magnetic run in fifty ended in another state."}, "notes": ["The hull is built from a list of measured and predicted phases of these elements, in the same method. Most of those were relaxed by a learned potential and then loosely by DFT, which in a few left the potential's cell as it was.", "The energies of the metals with a U, and of O₂, F₂ and Cl₂, each have a shift that is fitted to measured formation enthalpies.", "A label such as Fe1 counts that element's sites, in the structure's order.", "The formation energy is relative to Fe's fitted energy, orthorhombic S₈ and O₂'s fitted energy.", "Our list of phases has no other structure of this formula, so none was compared.", "Its gap is called direct or indirect in the zone of the magnetic cell, which is twice as large as the crystal's primitive cell and folds its bands.", "In our tests on oxides, the gap in r²SCAN with a U missed measured ones by 0.5 eV on average, and was about as often too wide as too narrow.", "r²SCAN+U can choose the wrong magnetic order, or give one to a crystal that really has none."], "caution": "Some of these results are doubtful; see the notes after them.", "structure": {"cell": {"a": 12.9, "b": 6.359, "c": 10.021, "beta": 130.92}, "sites": [["Fe", "4i", 0.0517, 0, 0.4056], ["Fe", "4i", 0.3009, 0, 0.8549], ["S", "4i", 0.1644, 0, 0.0314], ["S", "4i", 0.3922, 0, 0.6267], ["O", "4i", 0.0328, 0, 0.8499], ["O", "4i", 0.124, 0, 0.6474], ["O", "4i", 0.2423, 0, 0.4844], ["O", "4i", 0.2804, 0, 0.0326], ["O", "4i", 0.4271, 0, 0.8023], ["O", "8j", 0.047, 0.3155, 0.3865], ["O", "8j", 0.1745, 0.1864, 0.1262]], "relaxed_in": "r²SCAN+U (U = 2.5 eV on Fe)", "before_relaxation": {"source": "a calculated one from the Materials Cloud three-dimensional crystals database, as copied in the data set Massive Atomic Diversity", "space_group": "C2/m", "cell": {"a": 13.027, "b": 6.358, "c": 10.079, "beta": 130.14}, "sites": [["Fe", "4i", 0.0529, 0, 0.4025], ["Fe", "4i", 0.2956, 0, 0.8486], ["S", "4i", 0.1656, 0, 0.0303], ["S", "4i", 0.3871, 0, 0.6231], ["O", "4i", 0.0362, 0, 0.8509], ["O", "4i", 0.1212, 0, 0.6451], ["O", "4i", 0.2396, 0, 0.4809], ["O", "4i", 0.2807, 0, 0.0301], ["O", "4i", 0.419, 0, 0.7957], ["O", "8j", 0.0516, 0.3144, 0.3896], ["O", "8j", 0.1751, 0.1875, 0.1247]]}}, "values": {"formation_energy_eV_per_atom": -1.612, "energy_above_hull_meV_per_atom": 5, "band_gap_eV": 2.8, "gap_is_direct": false, "least_direct_gap_eV": 2.81, "density_g_per_cm3": 3.42, "volume_Å3_per_atom": 11.95, "magnetic_order": "antiferromagnetic", "kind_of_order_is_decided_in_this_method": true, "net_moment_μB_per_formula_unit": 0.0, "dimensions_of_bonding": 3, "is_polar": false, "nearest_neighbours_Å": {"S–O": 1.46, "Fe–O": 1.82}, "neighbours": {"Fe1": "6 O at 1.94 to 2.03 Å [FeO₆ octahedron, angles 82 to 95°]", "Fe2": "5 O (1 at 1.82, 1 at 1.96 and 3 at 2.01 Å) [FeO₅ square pyramid]", "S1 and S2": "4 O at 1.46 to 1.50 Å", "O1, O3, O4, O5, O6 and O7": "1 S at 1.46 to 1.50 Å and 1 Fe at 1.96 to 2.03 Å (S–O–Fe 129 to 150°)", "O2": "3 Fe (1 at 1.82, 1 at 1.94 and 1 at 1.96 Å)"}, "shortest_distances_of_other_pairs_Å": {"Fe–Fe": 2.95}, "lowest_mixture_of_other_formulas": [{"formula": "Fe2(SO4)3", "space_group": "R-3", "share_of_atoms": 0.872, "formation_energy_eV_per_atom": -1.604, "structure_is_from": "the Materials Project"}, {"formula": "Fe2O3", "space_group": "R-3c", "share_of_atoms": 0.128, "formation_energy_eV_per_atom": -1.703, "structure_is_from": "the Materials Project"}], "energy_above_that_mixture_meV_per_atom": 5}, "notes_on_the_results": {"notes": ["A learned potential took the relaxation's first steps, and DFT finished it. Its relaxation looked for no distortion of lower symmetry, except any that an order of spins or orbitals brings. A separate calculation of its harmonic phonons, in the same method, gave an imaginary mode. That may mean that the crystal would distort at 0 K, but in a metal or a magnet it can also be only an error of that calculation. These values are for the structure as given.", "Through its 6 O, Fe1 shares an edge with 1 Fe, and corners with 2 Fe (Fe–O–Fe 130 to 132°) and 4 S. Through its 5 O, Fe2 shares corners with 2 Fe (Fe–O–Fe 130 to 132°) and 4 S. Through its 4 O, each S shares corners with 4 Fe.", "Occupations of the d shells' natural orbitals, out of 1 for each spin, with U = 2.5 eV on Fe: Fe1, majority 0.99 × 4, 0.98 and minority 0.26, 0.19, 0.11, 0.10, 0.08; Fe2, majority 1.00, 0.99 × 4 and minority 0.24, 0.19, 0.15, 0.12, 0.08."]}, "run_times": {"relaxation_and_ground_state": ["The learned potential PET-OMat, first guess at the structure, which DFT may not use (26 atoms): 11 s on 4 vCPUs (AMD EPYC).", "r²SCAN+U single point, 34 runs (spin-polarised): from 7 s (26 atoms, 36 k-points, light settings) to 47 s (52 atoms, 72 k-points) on 16 vCPUs (AMD EPYC), summing to 7.6 min.", "r²SCAN+U single point (26 atoms, 36 k-points, light settings): 10 s on 4 vCPUs (AMD EPYC).", "r²SCAN+U relaxation, 4 runs (spin-polarised): from 19 s (26 atoms, 36 k-points, 8 steps) to 58 s (52 atoms, 18 k-points, 9 steps) on 16 vCPUs (AMD EPYC), summing to 2.3 min.", "r²SCAN+U single point with band energies, 3 runs (52 atoms, 72 k-points, spin-polarised): from 66 s (bands at 15 k-points) to 2.2 min (bands at 83 k-points) on 16 vCPUs (AMD EPYC), summing to 4.9 min.", "Together these used 4.0 vCPU-hours."]}}